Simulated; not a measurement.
{"material": "amorphous SiO₂/largely crystalline HfO₂ with an oxide layer of 75% Pb and 25% Th", "family": "dipole layers between amorphous silica and largely crystalline hafnia", "design": {"dopant": "Pb", "codopant": "Th", "share": 25}, "added_cations_1e14_per_cm2": {"Pb": 5.44, "Th": 1.81}, "method": "Learned potentials made this structure. NEP89 quenched the two films, and PET-MAD relaxed them, and then, with every mass set to 25 u, melted the middle of the stack at 5000 K, held it at 3200 K for 4.5 ps, cooled it to 1400 K in 9 ps and then to 100 K, and relaxed it. r²SCAN at 500 eV (PAW, Γ point, dipole correction) then relaxed it for up to 12 steps, towards 0.12 eV/Å. Atoms tagged 0 stayed where the potentials put them, and those tagged 2 moved as one body. The undoped stacks' and crystalline oxides' values were calculated beforehand in the DFT code, with the same PAW files. A threshold shift is the vacuum step of a blank, which is the same stack with a layer of HfO₂, less this stack's.", "check_against_measurements": "This method missed its check: for six elements, differences between mean shifts were 0.32 V off, where 0.25 was allowed and predicting no change gives 0.44. That supports a large change's direction, and not its size. The other quantities are unchecked. No measured shift was compared for Pb. No measured shift was compared for Th.", "limits": "There is no silicon channel, gate metal or fixed charge, and the layer was put at the interface by hand. The potentials have no explicit long-range electrostatics. PET-MAD's energies favour large dipoles more than r²SCAN's do, so it probably exaggerates differences between layers. The slab's free faces can set its gap. The melt's height is fixed by an assumed volume for each oxide, which the added thickness mostly repeats.", "note": "This is one small glass. Its step scatters from glass to glass by 0.6 to 1.2 V, depending on the layer, so only the mean of many is a prediction. A state's shares are as the DFT code divides it among the atoms, and another division would give other shares.", "zero_of_the_shifts": "The blank only adds HfO₂ to HfO₂, which should shift nothing, yet its vacuum step lies 0.26 ± 0.05 V from that of the stack with no layer, for an unknown cause. So the zero of these shifts is unsure by about that much, and those from the blank were mostly more negative than the measured ones.", "threshold_shift_of_all_cells_V": {"mean": -0.705, "standard_error": 0.078, "cells": 128, "mean_from_the_stack_with_no_layer": -0.44}, "r2SCAN": {"vacuum_step_hafnia_less_silica_eV": -0.3, "slab_gap_eV": 3.578, "highest_filled_state_shares": {"O": 0.92, "Si": 0.0, "Hf": 0.04, "Pb": 0.04, "Th": 0.01}, "lowest_empty_state_shares": {"O": 0.45, "Si": 0.0, "Hf": 0.54, "Pb": 0.0, "Th": 0.0}, "threshold_shift_V": -1.317, "largest_force_left_eV_per_angstrom": 0.441, "dopants": {"Pb": {"effective_coordination_number": 3.56, "oxygen_bond_angstrom": 2.374, "share_of_its_oxygens_on_Si": 0.58, "share_of_its_oxygens_on_Hf": 0.47}, "Th": {"effective_coordination_number": 6.58, "oxygen_bond_angstrom": 2.401, "share_of_its_oxygens_on_Si": 0.2, "share_of_its_oxygens_on_Hf": 0.87}}, "Si_O_Si_bridges": 43, "oxygens_on_one_Si": 10, "O_O_bonds": 0}, "structure_from_the_learned_potentials": {"cell_angstrom": [10.5, 10.5, 30.0], "elements": "O O O O Si O Si O O O O O Si O O Si Si Si O Si Si O O O Si O Si O O Si O O O Si O O O O O Si Si O O Si O O O O O Si Si O O O O O O Si Si O Si O O O Si Si O O Si O O Si O O Hf Hf O O O O O O O O O Hf Hf O Hf O Hf Hf Hf Hf O O Hf O Hf O O O O O O O O Hf Hf O Hf Hf Hf O O O Hf O O O O O O Hf O Hf O O O O O O Hf Hf O O O Hf O O O O Hf Hf Pb Th O O O Pb O Pb O O Th Pb Pb O O Pb O O", "tags": "101100001101111010111001000011101101111100010001011101000000111001010010112112121122211212111222212212111212222211222221211211111212212111122212111111111111111111", "positions_angstrom": [[2.153, 6.695, 10.463], [8.443, 6.073, 7.97], [6.407, 1.52, 14.025], [3.321, 8.885, 9.551], [9.724, 2.888, 8.452], [2.887, 0.908, 8.156], [4.263, 3.494, 7.124], [10.034, 6.24, 5.961], [0.9, 9.291, 10.158], [9.494, 10.113, 11.516], [4.219, 4.968, 6.457], [9.963, 6.571, 10.226], [3.221, 2.153, 9.707], [4.814, 7.033, 10.583], [0.907, 5.014, 11.914], [7.697, 0.242, 5.982], [1.687, 10.13, 14.332], [8.454, 5.959, 6.337], [9.006, 2.288, 14.325], [1.807, 3.645, 12.183], [7.663, 2.21, 13.314], [3.634, 6.554, 8.319], [2.22, 6.694, 6.155], [0.589, 2.813, 18.942], [1.938, 1.7, 7.07], [7.77, 4.581, 5.747], [6.352, 8.117, 6.241], [4.83, 7.526, 6.097], [7.826, 5.094, 10.504], [8.535, 0.692, 10.677], [8.506, 6.14, 12.898], [3.028, 2.708, 6.368], [8.908, 8.717, 9.034], [8.978, 5.561, 9.441], [8.655, 2.882, 7.264], [9.237, 1.734, 9.606], [6.268, 8.338, 12.472], [7.506, 3.778, 12.944], [2.163, 2.872, 10.722], [0.168, 2.294, 14.517], [7.491, 9.409, 8.625], [9.236, 10.458, 5.538], [0.541, 7.594, 8.055], [0.442, 9.343, 11.696], [6.641, 9.567, 5.509], [3.904, 3.24, 8.716], [10.012, 4.357, 9.086], [7.278, 10.285, 10.024], [6.643, 8.289, 7.824], [3.466, 7.317, 9.74], [7.473, 5.191, 12.137], [1.398, 10.134, 12.687], [7.672, 0.173, 7.616], [0.413, 7.767, 12.189], [0.144, 10.117, 7.823], [0.609, 8.67, 5.654], [5.844, 3.1, 6.953], [0.024, 8.908, 8.903], [0.727, 7.261, 6.455], [7.322, 1.73, 5.429], [0.754, 6.462, 11.205], [3.103, 4.006, 13.054], [0.795, 2.7, 13.064], [1.306, 0.767, 5.898], [0.179, 10.134, 6.192], [5.217, 7.113, 12.164], [0.671, 2.4, 7.871], [5.952, 5.68, 12.39], [3.73, 6.478, 6.721], [7.495, 7.1, 5.695], [4.184, 1.139, 10.453], [7.357, 3.101, 6.336], [1.42, 6.258, 17.218], [9.493, 0.276, 18.858], [7.368, 7.068, 24.143], [2.491, 2.268, 19.718], [8.721, 8.742, 16.081], [8.516, 1.819, 24.57], [1.889, 0.417, 19.856], [8.842, 3.57, 22.758], [1.125, 8.704, 14.912], [9.78, 8.985, 20.888], [3.266, 5.315, 24.568], [0.869, 3.566, 22.565], [0.83, 8.818, 24.523], [0.529, 9.627, 19.404], [9.12, 2.645, 19.127], [8.518, 8.817, 24.571], [5.903, 3.528, 20.272], [6.117, 3.571, 22.558], [1.564, 4.059, 17.449], [2.786, 7.536, 17.817], [1.848, 6.033, 20.815], [7.369, 3.569, 24.144], [3.272, 8.822, 24.567], [6.076, 8.82, 24.512], [4.708, 8.821, 23.037], [9.613, 4.686, 18.001], [9.96, 8.819, 23.048], [3.271, 1.819, 24.566], [0.43, 3.362, 15.74], [3.588, 3.569, 22.75], [8.178, 2.577, 17.285], [1.936, 7.632, 19.8], [6.968, 1.825, 19.611], [3.592, 7.069, 22.758], [9.542, 7.576, 18.267], [4.708, 1.821, 23.037], [7.372, 0.067, 24.144], [0.827, 1.82, 24.525], [9.959, 1.82, 23.049], [2.121, 3.567, 24.147], [5.58, 7.118, 20.381], [5.449, 4.106, 18.466], [8.841, 7.072, 22.752], [6.071, 5.32, 24.515], [2.121, 7.069, 24.148], [6.118, 7.067, 22.556], [0.87, 7.072, 22.564], [4.849, 5.3, 20.96], [3.591, 0.071, 22.75], [2.267, 4.653, 19.485], [6.065, 4.3, 15.633], [2.126, 0.068, 24.149], [3.946, 7.092, 16.235], [10.49, 7.783, 16.35], [7.9, 1.51, 11.88], [9.249, 1.736, 20.954], [7.439, 7.243, 19.678], [0.824, 5.323, 24.516], [7.924, 4.274, 20.004], [8.514, 5.321, 24.567], [4.705, 5.318, 23.039], [5.081, 5.424, 17.002], [6.075, 1.822, 24.511], [4.947, 8.806, 20.956], [10.398, 5.566, 20.822], [9.007, 5.887, 19.468], [3.295, 4.506, 16.339], [8.844, 0.069, 22.758], [0.87, 0.068, 22.568], [6.119, 0.068, 22.558], [7.684, 8.137, 17.637], [9.955, 5.322, 23.043], [4.68, 10.238, 8.742], [7.888, 10.394, 20.514], [7.007, 6.34, 17.025], [3.244, 10.454, 14.51], [4.54, 6.866, 18.681], [4.82, 10.382, 12.842], [3.936, 7.407, 13.07], [4.234, 2.922, 14.816], [9.682, 6.182, 15.532], [6.841, 9.738, 18.425], [8.397, 4.478, 15.942], [6.292, 1.366, 17.468], [2.615, 6.336, 14.418], [4.363, 2.253, 20.682], [0.718, 0.828, 14.914], [8.314, 8.221, 13.445], [1.362, 8.96, 17.608], [2.856, 2.493, 17.87]]}, "structure_after_r2SCAN": {"cell_angstrom": [10.5, 10.5, 30.0], "elements": "O O O O Si O Si O O O O O Si O O Si Si Si O Si Si O O O Si O Si O O Si O O O Si O O O O O Si Si O O Si O O O O O Si Si O O O O O O Si Si O Si O O O Si Si O O Si O O Si O O Hf Hf O O O O O O O O O Hf Hf O Hf O Hf Hf Hf Hf O O Hf O Hf O O O O O O O O Hf Hf O Hf Hf Hf O O O Hf O O O O O O Hf O Hf O O O O O O Hf Hf O O O Hf O O O O Hf Hf Pb Th O O O Pb O Pb O O Th Pb Pb O O Pb O O", "tags": "101100001101111010111001000011101101111100010001011101000000111001010010112112121122211212111222212212111212222211222221211211111212212111122212111111111111111111", "positions_angstrom": [[2.176, 6.916, 10.431], [8.443, 6.073, 7.97], [6.303, 1.583, 14.048], [2.988, 8.956, 8.824], [9.724, 2.888, 8.452], [2.887, 0.908, 8.156], [4.263, 3.494, 7.124], [10.034, 6.24, 5.961], [0.893, 9.339, 10.146], [9.457, 10.172, 11.477], [4.219, 4.968, 6.457], [9.943, 6.641, 10.202], [3.162, 2.127, 9.646], [4.69, 7.834, 10.379], [0.915, 5.127, 11.747], [7.697, 0.242, 5.982], [1.508, 10.547, 14.183], [8.454, 5.959, 6.337], [8.761, 2.8, 13.987], [1.733, 3.71, 11.986], [7.373, 2.345, 13.143], [3.634, 6.554, 8.319], [2.22, 6.694, 6.155], [0.396, 3.286, 18.534], [1.938, 1.7, 7.07], [7.77, 4.581, 5.747], [6.352, 8.117, 6.241], [4.83, 7.526, 6.097], [7.788, 5.195, 10.459], [8.477, 0.721, 10.655], [8.033, 5.838, 13.115], [3.028, 2.708, 6.368], [8.908, 8.722, 9.029], [8.986, 5.58, 9.432], [8.655, 2.882, 7.264], [9.205, 1.773, 9.61], [6.362, 8.553, 12.338], [6.744, 3.692, 12.465], [2.047, 2.887, 10.556], [-0.086, 2.632, 14.248], [7.491, 9.409, 8.625], [9.236, 10.458, 5.538], [0.541, 7.594, 8.055], [0.412, 9.462, 11.664], [6.641, 9.567, 5.509], [3.904, 3.24, 8.716], [10.012, 4.357, 9.086], [7.258, 10.29, 9.998], [6.643, 8.289, 7.824], [3.328, 7.578, 9.517], [7.089, 5.198, 11.97], [1.377, 10.378, 12.531], [7.672, 0.173, 7.616], [0.421, 7.871, 12.156], [0.144, 10.117, 7.823], [0.609, 8.67, 5.654], [5.844, 3.1, 6.953], [0.024, 8.908, 8.903], [0.727, 7.261, 6.455], [7.322, 1.73, 5.429], [0.772, 6.594, 11.13], [3.039, 4.008, 12.836], [0.614, 2.85, 12.8], [1.306, 0.767, 5.898], [0.179, 10.134, 6.192], [5.183, 7.542, 11.927], [0.671, 2.4, 7.871], [5.682, 5.989, 11.883], [3.73, 6.478, 6.721], [7.495, 7.1, 5.695], [4.055, 1.102, 10.47], [7.357, 3.101, 6.336], [1.256, 6.772, 16.877], [9.298, 0.787, 18.447], [7.151, 7.5, 23.719], [2.332, 2.787, 19.275], [8.529, 9.177, 15.692], [8.299, 2.251, 24.146], [1.7, 0.954, 19.469], [8.625, 4.002, 22.334], [1.044, 9.071, 14.695], [9.535, 9.463, 20.465], [3.049, 5.747, 24.144], [0.652, 3.998, 22.141], [0.612, 9.25, 24.099], [0.326, 10.171, 19.054], [8.935, 3.078, 18.713], [8.3, 9.249, 24.147], [5.719, 3.981, 19.865], [5.9, 4.003, 22.134], [1.29, 4.579, 17.083], [2.62, 8.073, 17.466], [1.663, 6.49, 20.442], [7.152, 4.001, 23.72], [3.055, 9.254, 24.143], [5.859, 9.252, 24.088], [4.491, 9.253, 22.613], [9.488, 5.185, 17.582], [9.743, 9.251, 22.624], [3.054, 2.251, 24.142], [0.241, 3.76, 15.381], [3.371, 4.001, 22.326], [7.995, 3.053, 16.874], [1.777, 8.078, 19.433], [6.776, 2.285, 19.198], [3.375, 7.501, 22.334], [9.329, 8.068, 17.922], [4.49, 2.253, 22.613], [7.154, 0.5, 23.72], [0.61, 2.252, 24.101], [9.742, 2.252, 22.626], [1.904, 3.999, 23.723], [5.381, 7.545, 19.981], [5.24, 4.59, 18.077], [8.624, 7.504, 22.328], [5.854, 5.752, 24.091], [1.904, 7.501, 23.724], [5.901, 7.499, 22.132], [0.653, 7.504, 22.14], [4.628, 5.738, 20.545], [3.374, 0.504, 22.326], [2.06, 5.094, 19.111], [5.864, 4.71, 15.294], [1.909, 0.5, 23.725], [3.76, 7.615, 15.854], [10.304, 8.239, 16.088], [7.776, 1.49, 11.845], [9.034, 2.182, 20.546], [7.218, 7.674, 19.244], [0.607, 5.755, 24.092], [7.73, 4.733, 19.571], [8.297, 5.754, 24.143], [4.488, 5.75, 22.615], [4.884, 5.886, 16.611], [5.858, 2.254, 24.087], [4.739, 9.233, 20.526], [10.202, 6.023, 20.404], [8.822, 6.333, 19.062], [3.067, 5.043, 15.957], [8.627, 0.501, 22.334], [0.653, 0.5, 22.144], [5.902, 0.5, 22.134], [7.469, 8.593, 17.248], [9.738, 5.754, 22.619], [4.674, 10.226, 8.772], [7.646, 10.873, 20.114], [6.798, 6.831, 16.545], [3.016, 10.983, 14.454], [4.347, 7.304, 18.278], [4.69, 10.576, 12.891], [3.943, 7.854, 12.894], [3.928, 3.198, 14.752], [9.585, 6.685, 15.12], [6.644, 10.2, 18.004], [8.167, 4.979, 15.515], [6.14, 1.807, 16.988], [2.457, 6.791, 14.164], [4.18, 2.714, 20.254], [0.37, 1.133, 14.679], [8.356, 8.126, 13.34], [1.168, 9.476, 17.303], [2.643, 3.007, 17.412]]}, "run_times": ["melt and quench of 2 cells with the learned potential PET-MAD, 64 runs (162 atoms): 2,107 to 6,017 s each on 4 vCPUs (AMD EPYC, Intel Xeon).", "r²SCAN relaxation, 128 runs (162 atoms): 150 to 1,161 s each on 16 vCPUs (AMD EPYC, Intel Xeon).", "HSE06 single point, 4 runs (162 atoms): 513 to 1,019 s each on 16 vCPUs (AMD EPYC, Intel Xeon)."]}